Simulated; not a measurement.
{"formula": "SrSn2Se4", "space_group": "I222", "property": "effective masses", "method": {"name": "r²SCAN+rVV10 without spin–orbit coupling or phonons, as the bare bands' conductivity masses, averaged over each edge's carriers at 300 K", "program": "The DFT code and BoltzTraP2 26.3.1", "known_error": "In our tests against HSE06 with spin–orbit coupling, r²SCAN's mean masses were 8% off for the electrons of 12 semiconductors and 13% off for the holes of nine, which were mostly too light."}, "notes": ["A carrier's mass is the harmonic mean over directions.", "The distance to the next band is the least at one k-point, among the states within 0.1 eV of the edge.", "Spin–orbit coupling on its heavy atoms can change the masses markedly.", "Coordinates of k are in the reciprocal axes of the conventional cell.", "The remaining notes are on the crystal's structure and ground state.", "The gap in r²SCAN+rVV10 is typically 20 to 30% too narrow, by our tests."], "values": {"electron_mass_mₑ": 0.35, "electron_masses_by_direction_mₑ": {"along a": 0.19, "along b": 0.37, "along c": 1.5}, "electron_density_of_states_mass_mₑ": 1.0, "effective_density_of_conduction_states_at_300_K_per_cm3": 2.7e+19, "conduction_bottom_at": "zone-boundary point k = (0.5, 0.5, 0)", "distance_to_the_next_conduction_band_eV": 0.55, "hole_mass_mₑ": 0.91, "hole_masses_by_direction_mₑ": {"along a": 0.48, "along b": 1.4, "along c": 2.2}, "hole_density_of_states_mass_mₑ": 2.9, "effective_density_of_valence_states_at_300_K_per_cm3": 1.2e+20, "valence_top_at": "near k = (0, 0, 0.5)", "distance_to_the_next_valence_band_eV": 0.88}, "structure": {"cell": {"a": 7.185, "b": 7.503, "c": 7.637}, "sites": [["Sr", "2a", 0, 0, 0], ["Sn", "2c", 0, 0, 0.5], ["Sn", "2d", 0, 0.5, 0], ["Se", "8k", 0.2069, 0.1957, 0.6905]], "relaxed_in": "r²SCAN+rVV10", "starting_structure": "a calculated one from the Alexandria database"}, "ground_state": {"method": "r²SCAN+rVV10", "program": "dft", "energy_above_hull_meV_per_atom": 116, "magnetic_order": "none"}, "notes_on_the_results": {"notes": ["The remaining notes are on the crystal's structure and ground state.", "The crystal's relaxation began in space group C2 with 7 atoms in the primitive cell, and ended within 0.03 Å of the higher symmetry of space group I222.", "Another structure of this formula, in space group Fdd2, lies 69 meV per atom below the crystal."]}, "run_times": {"this_property": ["r²SCAN+rVV10 single point with band energies, 2 runs (7 atoms, 45 k-points): 8 s (bands at 1 k-point) and 25 s (bands at 78 k-points) on 4 vCPUs (Intel Xeon).", "r²SCAN+rVV10 single point with band energies, 4 runs (7 atoms, 45 k-points): from 25 s (bands at 305 k-points) to 41 s (bands at 320 k-points) on 16 vCPUs (Intel Xeon), summing to 2.1 min.", "BoltzTraP2, band interpolation and Boltzmann transport (7 atoms, 3 bands, 606 irreducible k-points): 5 s on 4 vCPUs (Intel Xeon).", "Together these used 36 vCPU-minutes."]}}